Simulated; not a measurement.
{"formula": "Sr2RhAu3Ge4", "space_group": "P-4m2", "property": "Mössbauer parameters", "of": {"nucleus": "197Au"}, "method": {"name": "r²SCAN", "program": "dft", "known_error": "Those of linear gold(I) were 11 to 38% too small, and those of square-planar gold(III) up to 1.9 mm/s off, most of all where the measured one is near zero."}, "notes": ["Spin–orbit coupling is left out, which can move the gradients at and beside Au. In our tests it moved some heavy elements' by next to nothing, and Bi's in Bi₂Se₃ by over half.", "The line was fitted to shifts from −1.47 to +2.45 mm/s, so one outside that range may be further off."], "structure": {"cell": {"a": 4.443, "c": 10.557}, "sites": [["Sr", "2g", 0, 0.5, 0.2482], ["Rh", "1a", 0, 0, 0], ["Au", "1b", 0.5, 0.5, 0], ["Au", "2g", 0, 0.5, 0.6371], ["Ge", "1c", 0.5, 0.5, 0.5], ["Ge", "1d", 0, 0, 0.5], ["Ge", "2g", 0, 0.5, 0.8815]], "relaxed_in": "r²SCAN", "starting_structure": "a calculated one from the Alexandria database"}, "values": {"sites": {"Au1": {"isomer_shift_mm_per_s": null, "quadrupole_splitting_mm_per_s": 1.03, "Vzz_1e21_V_per_m2": 9.73, "asymmetry": 0, "Vzz_axis": "along c"}, "Au2": {"isomer_shift_mm_per_s": null, "quadrupole_splitting_mm_per_s": -0.34, "Vzz_1e21_V_per_m2": -3.14, "asymmetry": 0.45, "Vzz_axis": "along c (towards a neighbouring Ge)"}}}, "ground_state": {"method": "r²SCAN", "program": "dft", "energy_above_hull_meV_per_atom": 57, "magnetic_order": "none"}, "notes_on_the_results": {"notes": ["The parameters are for atoms at rest. Velocities are for the γ ray of 77.3 keV. The splitting has the sign of eQVzz, for the ground level's tabulated quadrupole moment Q of +547 mb (Stone, IAEA, INDC(NDS)-0833, 2021). A site's number counts its element's sites in the structure's order.", "At Au1 the isomer shift comes out as +2.88 mm/s.", "At Au2 the isomer shift comes out as +3.62 mm/s.", "By Löwdin's projections in the DFT code, Au1's d orbitals hold 9.55 electrons, and dxy + dx²−y² − (dxz + dyz)/2 − dz² is −0.02, with z along the axis of Vzz; Au2's d orbitals hold 9.55 electrons, and dxy + dx²−y² − (dxz + dyz)/2 − dz² is 0.00, with z along the axis of Vzz. These counts move charge from anions to cations, so they compare only between sites with like neighbours, and to about 0.03 electron. A positive imbalance makes Vzz more positive, but uneven p orbitals, which aren't counted, often outweigh it.", "The isomer shift is against a source in Pt, from the density at the nucleus by a straight line that is fitted to the measured shifts of 12 sites. It misses those by nearly a fifth of their range, so the shift isn't given as a value."]}, "run_times": {"this_property": ["r²SCAN single point with electric field gradients (10 atoms, 1,960 k-points): 84 s on 4 vCPUs (Intel Xeon).", "r²SCAN single point with electric field gradients on a coarser k-mesh as a check (10 atoms, 864 k-points): 71 s on 4 vCPUs (Intel Xeon).", "r²SCAN single point (10 atoms, 432 k-points): 52 s on 4 vCPUs (AMD EPYC).", "Together these used 14 vCPU-minutes."]}}